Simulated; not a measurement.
{"subject": "A step of wet etching: the Ga–As bond of Ga(OH)₂(H₂O)–AsH₂, attacked in water by H₃PO₄, with 6 further water molecules", "context": "The cluster is a free molecule that stands for one site of GaAs, with no lattice to hold it. A metal starts with at most four neighbours here, fewer than it has in many solids, and so may react far more easily than its film. Its levels include its uptake of water, which is taken to be fast, so they aren't like for like with a nonmetal's. It can take up only the case's own few waters, which it shares with any second metal, so it may still have too few. The etchant is met in hot phosphoric acid. Clusters and etchants are crossed systematically, so this needn't be a workable etch, and one step's rate isn't a film's etch rate.", "cluster_smiles": "[OH][Ga:1]([OH])(<-[OH2])[AsH2:2]", "etchant_smiles": "[OH:3]P(O)(O)=O", "numbered_atoms": "1 is the centre, 2 leaves it, and 3 or an atom like it attacks. Protons on N, O, S and halogens are free to move, so the names are of the starting forms.", "total_charge": 0, "method": {"search": "A learned potential (OrbMol-v2), with a correction for the solvent that we fitted to DFT, searched at random for the complexes, intermediates and saddles, with protons passing directly or by way of the other molecules. It kept only paths on which the named etchant breaks the named bond, though a water may bind the centre too, and which leave the cluster's other bonds whole. So an attack by another of the molecules, on another bond or on a capping group may be faster. Most of that search ran on a quicker network that we taught to copy the potential, which then refined the lowest. A second search tried more of the waters on each metal, and other ways of sharing them and their protons, at the minima and saddles of the likelier paths, and a third did so again at those that then seemed to decide the barrier. DFT converged those that seemed clearly lower, and ωB97M-V chose among them. B3LYP-D4 binds each of a metal's ligands about 10 kJ/mol more weakly than ωB97M-V. That, and its liking for H₃O⁺, were then allowed for in choosing those forms, the paths and the side wells. All structures are closed shells, so no path by way of radicals, or of the solid's own electrons and holes, was searched.", "structures_and_vibrations": "B3LYP-D4 in PySCF, in a C-PCM continuum of water with SMD's radii (but at least 2 Å for metals), then converged the lowest candidates, followed each saddle downhill to both its ends by relaxations in short steps, and gave the vibrations, by differences of its forces. Its basis is def2-SVP on H to F, and def2-TZVP on heavier atoms without the main groups' f functions, with diffuse functions on N, chalcogens and halogens. Every structure, vibration and energy here is from DFT or beyond. ", "energies": "Final energies are single points by PySCF, in the def2-TZVPD basis with density fitting, in SMD's continuum of water at 25 °C, with SMD18's radii for Br and I and at least 2 Å for each metal. Elements past Kr have def2's scalar-relativistic core potentials, and there is no other relativity, no spin–orbit coupling and no counterpoise correction. The second continuum is C-PCM, with 1.2 times the van der Waals radii (1.32 Å for H, and at least 2.4 Å for metals) and no surface tensions. The values in a vacuum are on the same structures. There most ions with two or more negative charges don't bind their last electrons, which only the basis holds in. CCSD(T) is a composite estimate of its basis limit in a vacuum, with ωB97M-V's solvation energy added: Hartree–Fock in quadruple zeta, MP2's correlation extrapolated from triple and quadruple zeta (both by PySCF), and Psi4's DLPNO-CCSD(T) less its local MP2 in triple zeta, with its normal cut-offs, but for a tight one on pairs and looser ones on triples. The bases are jun-cc-pV(n+d)Z for H, B to F and Al to Cl, cc-pwCVnZ for the d block, and aug-cc-pwCVnZ less its highest diffuse shell for the heavier p block, with core potentials from Cu on. The d block's outer cores and the heavier p block's d shells are correlated, and other cores are frozen. On 14 small reactions of ours, the local approximation was 0.014 eV (0.6% of their mean size) from canonical CCSD(T) on average, and at most 0.04 eV (3%), and bound every complex a little too weakly.", "charges_and_bond_orders": "Charges, Wiberg's bond orders (both in intrinsic atomic orbitals) and frontier levels are ωB97M-V's in SMD. Atoms are numbered by their lines in that point's own structure, and angles are in degrees.", "free_energies": "A free energy adds to each method's energy the zero-point and thermal terms of a rigid rotor and harmonic oscillator, with Grimme's free-rotor entropy for soft modes, at 1 mol/L. Each state is the lowest arrangement that was found for it, with no symmetry number or entropy of conformers, so values are for one bond. Changes of conformer and of hydrogen bonds, the moves of protons away from an intermediate's centre or within the reactants' and products' complexes, and a metal's uptake of water are all taken to be fast.", "barriers_and_rates": "The barrier is the largest rise in free energy along the path, from the separate reactants, their complex, or any intermediate that is reached before that rise's top. B3LYP-D4, with estimated thermal terms, judges which minima off the path are so reached. But where such a minimum seemed deep enough to raise the barrier, and its way in lay within about 30 kJ/mol of that top, ωB97M-V at 25 °C settles it for all methods. Every method's barrier is along the path that is lowest by ωB97M-V, which needn't be its own lowest. Rates are Eyring's, with no tunnelling or recrossing. The continuum is that of pure water at 25 °C at every temperature, which is a rough stand-in for a hot or concentrated bath, and its own entropy is counted in the energy. Bringing molecules together costs a gas's entropy here, so a barrier from the separate reactants probably grows too fast with temperature, by roughly 15 kJ/mol in 100 K, and these rates give no reliable activation energy."}, "known_errors": "These calculations missed their check against measurements, in every method. On 31 measured rates of molecules in water, ωB97M-V's barriers are 13 kJ/mol (17%) off on average, which is over a hundredfold in rate. It orders 49 of 53 clearly different pairs of molecules' rates rightly, but its differences are about as far off as the measured ones are large. Against 19 etch rates of Si, Ge and their compounds, each taken as one site's barrier, it's 27 kJ/mol (30%) off, and orders only 16 of 21 clear pairs rightly, so it doesn't predict selectivities. Its 22 activation energies are 30 kJ/mol (51%) too low on average. No molecule tested an oxidation, fluoride's attack on Si, or any bond of Si or Ge but Si–O, and nothing tested HfO₂, ZrO₂, a low-k film or any III–V compound but AlN. For metals, ωB97M-V's barriers are 15 kJ/mol (29%) too low on average for eight exchanges on dissolved Al and Ga. Against nine etch rates of metals' oxides they are 44 (54%) too low, and order only 8 of 14 clear pairs rightly. In our own tests, three new searches in place of the one, with an earlier and less thorough way of following them up, moved 102 barriers by 4 kJ/mol (6%) on average, 13 of them by over 10, and by at most 26. Converging and vibrating the structures again in a triple-zeta basis on every atom moved 21 smaller cases' barriers by 1.2 kJ/mol (1.4%) on average, and by at most 4. The forces leave out the grid's response. Adding it, on a finer grid, moved 34 structures' free energies by 0.3 kJ/mol on average (0.4% of a typical barrier), and by at most 3.", "separate_reactants": {"about": "The zero of every level is the cluster alone at 1 mol/L, and the etchant together with its waters at 1 mol/L, each in the continuum. Its metal has taken up no more water there, so the other levels include any that it then binds.", "cluster": {"centre": "Ga2", "centre's_charge": 1.08, "centre's_neighbours": [{"atoms": "Ga2–As5", "group": "AsH₂, which leaves", "length_ang": 2.428, "bond_order": 0.95, "charge": -0.14}, {"atoms": "Ga2–O1", "group": "OH", "length_ang": 1.856, "bond_order": 0.68, "charge": -0.94, "hydrogen_bonds_accepted": 0, "angle_from_the_leaving_atom": 122}, {"atoms": "Ga2–O3", "group": "OH₂", "length_ang": 2.097, "bond_order": 0.33, "charge": -0.68, "hydrogen_bonds_accepted": 0, "angle_from_the_leaving_atom": 106}, {"atoms": "Ga2–O4", "group": "OH", "length_ang": 1.854, "bond_order": 0.68, "charge": -0.94, "hydrogen_bonds_accepted": 0, "angle_from_the_leaving_atom": 123}], "highest_filled_eV": -8.891, "lowest_empty_eV": 0.555}, "etchant_with_its_waters": {"molecules": "H₃PO₄ + 6 H₂O", "highest_filled_eV": -11.023}}, "mechanism": "binding first: the metal takes a new group, beside its waters or in place of one, and the bond breaks afterwards", "lowest_path_found": [{"point": "the reactants' complex", "molecules": "AsGaH₇O₃⁺ + H₂PO₄⁻ + 6 H₂O", "free_energy_at_25_C_kJ_per_mol": {"ωB97M-V": -18.8, "PBE0-D3(BJ)": -28.8, "r²SCAN-D4": -28.5, "LC-ωPBE-D3(BJ)": -20.3, "ωB97M-V in C-PCM": -14.9}, "energy_without_thermal_terms_by_ωB97M-V_kJ_per_mol": -100.7, "centre": "Ga2", "centre's_charge": 1.08, "centre's_neighbours": [{"atoms": "Ga2–As5", "group": "AsH₂, which leaves", "length_ang": 2.418, "bond_order": 1.0, "charge": -0.1}, {"atoms": "Ga2–O1", "group": "OH₂", "length_ang": 1.957, "bond_order": 0.46, "charge": -0.72, "hydrogen_bonds_accepted": 0, "angle_from_the_leaving_atom": 113}, {"atoms": "Ga2–O3", "group": "OH", "length_ang": 1.857, "bond_order": 0.67, "charge": -0.88, "hydrogen_bonds_accepted": 1, "angle_from_the_leaving_atom": 128}, {"atoms": "Ga2–O4", "group": "OH₂", "length_ang": 1.957, "bond_order": 0.46, "charge": -0.72, "hydrogen_bonds_accepted": 0, "angle_from_the_leaving_atom": 109}]}, {"point": "saddle 1", "what": "Between the two ends of its descents, Ga2–O10 forms.", "unstable_mode_per_cm": "54i", "that_mode_mostly_changes": ["Ga2–O10"], "free_energy_at_25_C_kJ_per_mol": {"ωB97M-V": 5.1, "PBE0-D3(BJ)": 3.6, "r²SCAN-D4": 1.0, "LC-ωPBE-D3(BJ)": 4.9, "ωB97M-V in C-PCM": 8.9}, "energy_without_thermal_terms_by_ωB97M-V_kJ_per_mol": -70.1, "centre": "Ga2", "centre's_charge": 1.02, "centre's_neighbours": [{"atoms": "Ga2–As5", "group": "AsH₂, which leaves", "length_ang": 2.41, "bond_order": 1.02, "charge": -0.08}, {"atoms": "Ga2–O1", "group": "OH₂", "length_ang": 1.983, "bond_order": 0.43, "charge": -0.69, "hydrogen_bonds_accepted": 1, "angle_from_the_leaving_atom": 113}, {"atoms": "Ga2–O3", "group": "OH", "length_ang": 1.868, "bond_order": 0.63, "charge": -0.84, "hydrogen_bonds_accepted": 1, "angle_from_the_leaving_atom": 132}, {"atoms": "Ga2–O4", "group": "OH₂", "length_ang": 2.011, "bond_order": 0.42, "charge": -0.72, "hydrogen_bonds_accepted": 0, "angle_from_the_leaving_atom": 107}, {"atoms": "Ga2–O10", "group": "O(P)", "length_ang": 2.643, "bond_order": 0.16, "charge": -1.02, "hydrogen_bonds_accepted": 1, "angle_from_the_leaving_atom": 82}]}, {"point": "intermediate 1", "what": "an intermediate with the bond whole, and a new group other than water on the metal", "molecules": "AsGaH₇PO₆ + 7 H₂O", "free_energy_at_25_C_kJ_per_mol": {"ωB97M-V": -35.9, "PBE0-D3(BJ)": -43.9, "r²SCAN-D4": -43.6, "LC-ωPBE-D3(BJ)": -37.5, "ωB97M-V in C-PCM": -37.4}, "energy_without_thermal_terms_by_ωB97M-V_kJ_per_mol": -117.3, "centre": "Ga2", "centre's_charge": 1.06, "centre's_neighbours": [{"atoms": "Ga2–As5", "group": "AsH₂, which leaves", "length_ang": 2.417, "bond_order": 0.99, "charge": -0.1}, {"atoms": "Ga2–O3", "group": "OH₂", "length_ang": 1.954, "bond_order": 0.47, "charge": -0.72, "hydrogen_bonds_accepted": 0, "angle_from_the_leaving_atom": 110}, {"atoms": "Ga2–O4", "group": "OH", "length_ang": 1.873, "bond_order": 0.62, "charge": -0.84, "hydrogen_bonds_accepted": 2, "angle_from_the_leaving_atom": 127}, {"atoms": "Ga2–O10", "group": "O(P)", "length_ang": 1.903, "bond_order": 0.53, "charge": -0.97, "hydrogen_bonds_accepted": 0, "angle_from_the_leaving_atom": 112}]}, {"point": "saddle 2", "what": "Between the two ends of its descents, H29 moves from O12 to As5.", "unstable_mode_per_cm": "997i", "that_mode_mostly_changes": ["O12–H29", "As5–H29"], "free_energy_at_25_C_kJ_per_mol": {"ωB97M-V": 45.4, "PBE0-D3(BJ)": 29.6, "r²SCAN-D4": 23.4, "LC-ωPBE-D3(BJ)": 30.7, "ωB97M-V in C-PCM": 56.9}, "energy_without_thermal_terms_by_ωB97M-V_kJ_per_mol": -28.8, "centre": "Ga2", "centre's_charge": 1.11, "centre's_neighbours": [{"atoms": "Ga2–As5", "group": "AsH₃, which leaves", "length_ang": 2.43, "bond_order": 0.84, "charge": 0.16}, {"atoms": "Ga2–O1", "group": "OH", "length_ang": 1.865, "bond_order": 0.65, "charge": -0.88, "hydrogen_bonds_accepted": 1, "angle_from_the_leaving_atom": 119}, {"atoms": "Ga2–O3", "group": "OH", "length_ang": 1.856, "bond_order": 0.67, "charge": -0.91, "hydrogen_bonds_accepted": 1, "angle_from_the_leaving_atom": 109}, {"atoms": "Ga2–O9", "group": "O(P)", "length_ang": 1.923, "bond_order": 0.51, "charge": -0.96, "hydrogen_bonds_accepted": 1, "angle_from_the_leaving_atom": 104}], "other_changing_bonds": [{"atoms": "As5–H29", "length_ang": 1.688, "bond_order": 0.64}, {"atoms": "O12–H29", "length_ang": 1.356, "bond_order": 0.3}]}, {"point": "intermediate 2", "what": "an intermediate with the bond whole, and a new group other than water on the metal", "molecules": "AsGaH₁₁PO₈ + 5 H₂O", "free_energy_at_25_C_kJ_per_mol": {"ωB97M-V": -6.6, "PBE0-D3(BJ)": 4.2, "r²SCAN-D4": -11.7, "LC-ωPBE-D3(BJ)": -9.9, "ωB97M-V in C-PCM": 3.7}, "energy_without_thermal_terms_by_ωB97M-V_kJ_per_mol": -87.5, "centre": "Ga2", "centre's_charge": 1.15, "centre's_neighbours": [{"atoms": "Ga2–As5", "group": "AsH₃, which leaves", "length_ang": 2.662, "bond_order": 0.52, "charge": 0.34}, {"atoms": "Ga2–O1", "group": "OH₂", "length_ang": 2.074, "bond_order": 0.36, "charge": -0.71, "hydrogen_bonds_accepted": 0, "angle_from_the_leaving_atom": 86}, {"atoms": "Ga2–O3", "group": "OH", "length_ang": 1.909, "bond_order": 0.57, "charge": -0.9, "hydrogen_bonds_accepted": 1, "angle_from_the_leaving_atom": 87}, {"atoms": "Ga2–O4", "group": "OH₂", "length_ang": 2.024, "bond_order": 0.4, "charge": -0.72, "hydrogen_bonds_accepted": 0, "angle_from_the_leaving_atom": 85}, {"atoms": "Ga2–O10", "group": "O(P)", "length_ang": 1.925, "bond_order": 0.51, "charge": -0.99, "hydrogen_bonds_accepted": 0, "angle_from_the_leaving_atom": 177}, {"atoms": "Ga2–O14", "group": "OH₂", "length_ang": 2.086, "bond_order": 0.35, "charge": -0.7, "hydrogen_bonds_accepted": 0, "angle_from_the_leaving_atom": 89}]}, {"point": "saddle 3", "what": "Between the two ends of its descents, Ga2–As5 breaks.", "unstable_mode_per_cm": "27i", "that_mode_mostly_changes": ["Ga2–As5"], "free_energy_at_25_C_kJ_per_mol": {"ωB97M-V": -7.6, "PBE0-D3(BJ)": 1.9, "r²SCAN-D4": -7.1, "LC-ωPBE-D3(BJ)": -9.0, "ωB97M-V in C-PCM": 9.2}, "energy_without_thermal_terms_by_ωB97M-V_kJ_per_mol": -78.9, "note": "By ωB97M-V, with the thermal terms, it lies under a neighbouring minimum, and so is no barrier from that side.", "centre": "Ga2", "centre's_charge": 1.31, "centre's_neighbours": [{"atoms": "Ga2–As5", "group": "AsH₃, which leaves", "length_ang": 3.227, "bond_order": 0.21, "charge": 0.19}, {"atoms": "Ga2–O1", "group": "OH", "length_ang": 1.835, "bond_order": 0.68, "charge": -0.87, "hydrogen_bonds_accepted": 1, "angle_from_the_leaving_atom": 84}, {"atoms": "Ga2–O3", "group": "OH", "length_ang": 1.834, "bond_order": 0.69, "charge": -0.87, "hydrogen_bonds_accepted": 1, "angle_from_the_leaving_atom": 83}, {"atoms": "Ga2–O4", "group": "OH₂", "length_ang": 1.981, "bond_order": 0.42, "charge": -0.69, "hydrogen_bonds_accepted": 0, "angle_from_the_leaving_atom": 177}, {"atoms": "Ga2–O10", "group": "O(P)", "length_ang": 1.878, "bond_order": 0.52, "charge": -0.96, "hydrogen_bonds_accepted": 1, "angle_from_the_leaving_atom": 77}]}, {"point": "the products' complex", "molecules": "GaH₁₀PO₉ + AsH₃ + 4 H₂O", "free_energy_at_25_C_kJ_per_mol": {"ωB97M-V": -30.4, "PBE0-D3(BJ)": -8.5, "r²SCAN-D4": -29.6, "LC-ωPBE-D3(BJ)": -24.7, "ωB97M-V in C-PCM": -19.5}, "energy_without_thermal_terms_by_ωB97M-V_kJ_per_mol": -105.3, "centre": "Ga2", "centre's_charge": 1.29, "centre's_neighbours": [{"atoms": "Ga2–As5", "group": "AsH₃, which leaves", "length_ang": 4.446, "bond_order": 0, "charge": 0.12}, {"atoms": "Ga2–O1", "group": "OH", "length_ang": 1.876, "bond_order": 0.64, "charge": -0.96, "hydrogen_bonds_accepted": 0}, {"atoms": "Ga2–O3", "group": "OH₂", "length_ang": 2.055, "bond_order": 0.36, "charge": -0.7, "hydrogen_bonds_accepted": 0}, {"atoms": "Ga2–O10", "group": "O(P)", "length_ang": 1.919, "bond_order": 0.5, "charge": -0.99, "hydrogen_bonds_accepted": 0}, {"atoms": "Ga2–O13", "group": "OH₂", "length_ang": 2.054, "bond_order": 0.38, "charge": -0.72, "hydrogen_bonds_accepted": 0}, {"atoms": "Ga2–O15", "group": "OH₂", "length_ang": 2.099, "bond_order": 0.32, "charge": -0.68, "hydrogen_bonds_accepted": 0}, {"atoms": "Ga2–O16", "group": "OH₂", "length_ang": 2.066, "bond_order": 0.36, "charge": -0.72, "hydrogen_bonds_accepted": 0}], "imaginary_modes_counted_as_real_per_cm": ["1i"]}], "barrier": {"at_25_C_kJ_per_mol": {"ωB97M-V": 81.2, "PBE0-D3(BJ)": 73.5, "r²SCAN-D4": 67.1, "LC-ωPBE-D3(BJ)": 68.2, "ωB97M-V in C-PCM": 94.3}, "range_over_the_methods_kJ_per_mol": 27.2, "that_range_as_percent_of_ωB97M-V's_barrier": 33, "by_ωB97M-V_it_runs": "from intermediate 1 to saddle 2", "its_parts_by_ωB97M-V_kJ_per_mol": {"energy_in_a_vacuum": 94.8, "the_continuum": -6.3, "zero_point_energy": -11.2, "thermal_enthalpy": -2.7, "minus_T_times_entropy": 6.6}, "the_same_rise_by_the_structures'_B3LYP-D4_kJ_per_mol": 75.3}, "rates": [{"celsius": 25, "barrier_by_ωB97M-V_kJ_per_mol": 81.2, "log10_of_the_rate_per_second_with_1_mol_per_L_of_etchant": {"ωB97M-V": -1.4, "PBE0-D3(BJ)": -0.1, "r²SCAN-D4": 1.0, "LC-ωPBE-D3(BJ)": 0.8, "ωB97M-V in C-PCM": -3.7}}, {"celsius": 80, "barrier_by_ωB97M-V_kJ_per_mol": 82.1, "log10_of_the_rate_per_second_with_1_mol_per_L_of_etchant": {"ωB97M-V": 0.7, "PBE0-D3(BJ)": 1.9, "r²SCAN-D4": 2.8, "LC-ωPBE-D3(BJ)": 2.7, "ωB97M-V in C-PCM": -1.2}}, {"celsius": 160, "barrier_by_ωB97M-V_kJ_per_mol": 83.3, "log10_of_the_rate_per_second_with_1_mol_per_L_of_etchant": {"ωB97M-V": 2.9, "PBE0-D3(BJ)": 3.8, "r²SCAN-D4": 4.6, "LC-ωPBE-D3(BJ)": 4.5, "ωB97M-V in C-PCM": 1.3}}], "net_reaction": {"about": "That bond's reaction with the neutral reagent, between separate molecules in the continuum with no explicit water, each at 1 mol/L but for water, which is pure. Against eight measured equilibria, ωB97M-V's net reactions are 28 kJ/mol (109%) too favourable for the four in which HF replaces a borate's OH, and 6 (47%) off on average for the rest.", "smiles": "O=P(O)(O)O + [OH][Ga]([OH])(<-[OH2])[AsH2] >> O=P(O)(O)[O][Ga]([OH])([OH])<-[OH2] + [AsH3]", "free_energy_at_25_C_kJ_per_mol": {"ωB97M-V": -39.3, "PBE0-D3(BJ)": -33.2, "r²SCAN-D4": -40.7, "LC-ωPBE-D3(BJ)": -42.1, "CCSD(T)": -36.9, "ωB97M-V in C-PCM": -44.6}, "energy_without_thermal_terms_by_ωB97M-V_kJ_per_mol": -46.7}, "other_saddles_or_held_points": {"about": "These are the structures' own B3LYP-D4 energies, with no thermal terms, above the reactants' complex. None is on the paths above.", "list": [{"between": ["intermediate 2", "an intermediate with the bond whole, and a new group other than water on the metal"], "is_a_saddle": true, "energy_kJ_per_mol": 40.8, "changing_bonds_ang": ["Ga–O 2.35"]}, {"between": ["an intermediate with the bond whole, and a new group other than water on the metal", "an intermediate with the bond whole, and a new group other than water on the metal"], "is_a_saddle": true, "energy_kJ_per_mol": 58.9, "changing_bonds_ang": ["O–H 1.23", "O–H 1.18"]}, {"between": ["intermediate 2", "an intermediate with the bond whole, and a new group other than water on the metal"], "is_a_saddle": true, "energy_kJ_per_mol": 64.2, "changing_bonds_ang": ["Ga–O 2.63", "Ga–O 1.96"]}, {"between": ["an intermediate with the bond whole, and no new group other than water on the metal", "an intermediate with the bond whole, and a new group other than water on the metal"], "is_a_saddle": true, "energy_kJ_per_mol": 78.2, "changing_bonds_ang": ["Ga–O 2.42"]}, {"between": ["the reactants' complex", "an intermediate with the bond whole, and no new group other than water on the metal"], "is_a_saddle": true, "energy_kJ_per_mol": 89.2, "changing_bonds_ang": ["As–H 1.69", "O–H 1.56", "O–H 1.34"]}]}, "starts_in_the_search": 9329, "doubts": ["Some of these results are doubtful; see the notes after them."], "series": ["Ga(OH)₂(H₂O) bound to an element of group V, in which what changes is the group that leaves", "M(OH)₂(H₂O)–AsH₂, in which what changes is the element M", "Ga(OH)₂(H₂O)–AsH₂ with each etchant"], "structures_ang": {"the separate cluster": ["O 1.204 1.830 0.206", "Ga 0.105 0.478 -0.433", "O -0.895 -0.061 1.330", "O -1.271 1.436 -1.225", "As 0.986 -1.588 -1.354", "H 2.050 1.479 0.519", "H -0.441 -0.756 1.840", "H -1.039 0.674 1.952", "H -1.886 0.853 -1.692", "H 1.527 -2.030 0.004", "H -0.340 -2.316 -1.146"], "the reactants' complex": ["O 0.079 1.419 0.888", "Ga -0.151 2.007 -0.963", "O 1.626 2.259 -1.441", "O -0.622 0.293 -1.780", "As -1.999 3.544 -1.228", "O 0.701 -1.727 -0.873", "P 0.539 -2.080 0.593", "O 1.944 -2.285 1.285", "O -0.054 -3.537 0.771", "O -0.305 -1.072 1.360", "O -2.963 -1.161 0.973", "O -2.597 -3.733 0.137", "O 2.453 2.011 1.975", "O 3.612 -0.340 0.952", "O 2.867 -0.153 -1.654", "O -3.218 0.013 -1.459", "H -0.072 0.424 1.069", "H -2.906 -2.856 0.473", "H -1.612 0.120 -1.704", "H -0.126 -0.521 -1.422", "H -1.216 4.705 -0.620", "H -1.579 3.905 -2.651", "H 2.124 -0.767 -1.454", "H 2.596 -1.504 1.186", "H 3.260 0.479 1.365", "H -3.449 -0.911 1.773", "H -1.996 -1.076 1.190", "H -1.027 -3.641 0.518", "H -3.060 -4.394 0.674", "H 2.861 2.812 1.607", "H 2.451 2.143 2.937", "H 3.463 -0.210 -0.022", "H -3.497 0.938 -1.361", "H 2.443 0.743 -1.646", "H 1.709 2.848 -2.206", "H -3.234 -0.359 -0.541", "H 0.953 1.665 1.299"], "saddle 1": ["O 0.278 0.072 -1.019", "Ga -1.133 -0.696 0.143", "O -1.024 0.095 1.832", "O -2.496 0.634 -0.505", "As -1.871 -2.874 -0.575", "O 0.823 -0.864 3.260", "P 1.752 -1.660 2.248", "O 2.221 -2.947 3.098", "O 3.014 -0.901 1.952", "O 0.914 -2.091 1.064", "O -1.489 3.049 -0.067", "O 2.019 -1.849 -1.333", "O 1.177 2.339 -0.101", "O -3.155 0.260 -3.042", "O 2.747 1.776 1.973", "O -0.526 0.354 -3.719", "H 1.032 -0.576 -1.198", "H -1.092 1.062 1.785", "H -2.779 0.512 -1.460", "H -2.180 1.578 -0.384", "H -2.026 -3.380 0.855", "H -3.334 -2.444 -0.663", "H 0.048 -0.413 2.749", "H 1.496 -3.556 3.317", "H 0.676 0.941 -0.687", "H -1.758 3.415 0.790", "H -0.520 2.880 0.012", "H 2.953 -1.602 -1.257", "H 1.735 -2.097 -0.411", "H 1.758 2.164 0.696", "H 1.714 2.860 -0.717", "H -3.475 -0.646 -3.177", "H -2.235 0.270 -3.411", "H 2.856 0.786 1.990", "H 2.336 1.997 2.823", "H -0.204 0.334 -2.792", "H -0.252 1.217 -4.064"], "intermediate 1": ["O 0.016 -4.079 0.997", "Ga 1.018 -0.203 1.282", "O -0.868 -0.247 1.789", "O 1.294 1.647 1.177", "As 2.264 -1.779 2.625", "O 0.997 -1.368 -2.962", "P 0.368 -1.623 -1.546", "O -1.133 -1.505 -1.541", "O 0.846 -3.100 -1.270", "O 1.047 -0.653 -0.567", "O 1.517 1.099 -3.497", "O -0.522 3.520 1.910", "O -2.375 1.697 1.035", "O 0.643 2.462 -1.324", "O -1.854 1.217 -1.603", "O -2.112 -2.363 0.805", "H -3.072 -2.460 0.885", "H 0.604 -3.708 1.678", "H 2.193 1.889 1.448", "H 1.231 1.635 -2.713", "H 2.416 -0.821 3.800", "H 3.599 -1.379 2.005", "H -0.979 1.664 -1.580", "H 1.182 -0.389 -3.190", "H -0.824 -3.569 1.080", "H 0.985 1.426 -4.239", "H 0.192 2.872 1.676", "H -0.348 4.298 1.359", "H -1.363 -1.073 1.513", "H -2.270 1.592 0.055", "H -1.816 2.472 1.284", "H 0.671 3.430 -1.339", "H 0.942 2.192 -0.414", "H -1.643 0.256 -1.599", "H -1.460 0.540 1.503", "H -1.917 -2.090 -0.132", "H 0.531 -3.501 -0.390"], "saddle 2": ["O 3.248 -0.753 0.247", "Ga 1.712 -0.340 -0.727", "O 0.986 -1.803 -1.607", "O 0.344 3.042 0.827", "As 1.759 1.544 -2.262", "O 0.652 -0.904 2.956", "P -0.297 -0.470 1.779", "O -1.163 0.632 2.485", "O 0.542 0.237 0.686", "O -1.116 -1.610 1.244", "O 0.503 -3.695 0.499", "O -0.678 3.223 -1.647", "O -3.016 1.741 1.080", "O 2.453 -2.527 2.096", "O -1.693 -1.296 -1.443", "O -2.498 1.240 -1.547", "H 3.980 -1.016 -0.330", "H 0.920 -2.572 -1.006", "H 0.454 2.065 0.824", "H -0.216 3.223 1.597", "H 1.936 0.984 -3.646", "H 3.067 2.263 -2.080", "H 1.389 -1.564 2.673", "H -1.904 1.046 1.916", "H -0.414 3.283 -0.686", "H -0.191 -3.057 0.798", "H 0.089 -4.570 0.503", "H -1.377 2.512 -1.668", "H 0.419 2.553 -2.078", "H -2.888 1.553 0.114", "H -3.890 1.382 1.299", "H 2.854 -1.924 1.409", "H 1.867 -3.121 1.574", "H -0.745 -1.451 -1.687", "H -1.661 -1.423 -0.467", "H -3.255 1.281 -2.151", "H -2.169 0.293 -1.575"], "intermediate 2": ["O -1.160 -1.209 -0.362", "Ga 0.663 -0.385 -0.907", "O 0.328 -0.569 -2.777", "O 1.202 -0.413 1.044", "As 1.557 -2.891 -0.973", "O 0.295 1.921 1.689", "P -0.107 2.508 0.332", "O -1.667 2.900 0.384", "O 0.634 3.767 -0.046", "O 0.012 1.422 -0.769", "O -0.231 -1.920 2.737", "O 3.009 2.872 -0.968", "O -2.850 0.500 0.894", "O 2.616 0.271 -1.233", "O -1.856 -2.065 -2.829", "O -1.425 0.517 3.174", "H -1.799 -0.578 0.066", "H 0.173 0.307 -3.163", "H 0.936 0.489 1.416", "H 0.702 -1.075 1.598", "H 2.916 -3.168 -1.563", "H 1.696 -3.650 0.321", "H -1.052 -1.487 -2.986", "H -2.235 2.099 0.531", "H -1.606 -1.566 -1.174", "H -0.873 -2.479 2.273", "H -0.742 -1.123 3.017", "H 2.167 3.277 -0.617", "H 3.683 3.058 -0.297", "H -2.534 0.447 1.832", "H -3.799 0.307 0.907", "H 2.754 1.265 -1.117", "H 2.890 0.072 -2.143", "H -2.596 -1.601 -3.249", "H 0.747 -3.893 -1.755", "H -0.783 1.122 2.706", "H -1.663 0.952 4.006"], "saddle 3": ["O 1.972 2.019 -0.219", "Ga 0.336 1.438 -0.813", "O -0.372 1.668 -2.489", "O -0.750 2.779 0.160", "As 2.047 -0.879 -2.269", "O -1.668 -2.134 0.481", "P -1.547 -0.655 0.661", "O -2.728 0.152 0.004", "O -1.624 -0.301 2.192", "O -0.211 -0.111 0.098", "O 2.055 -1.183 1.437", "O -2.550 0.025 -2.553", "O 2.057 1.503 2.426", "O -1.558 -2.558 -2.283", "O 0.379 -3.415 1.975", "O -0.539 2.050 2.665", "H 2.123 1.754 1.463", "H 0.248 1.358 -3.167", "H -0.749 2.604 1.154", "H -1.681 2.816 -0.118", "H 1.719 -2.270 -1.753", "H 3.554 -1.078 -2.212", "H -1.602 -2.538 -1.299", "H -2.730 0.118 -1.026", "H 2.692 1.538 -0.657", "H 1.340 -0.885 0.839", "H 2.200 -0.394 1.995", "H -1.756 0.613 -2.646", "H -2.200 -0.897 -2.611", "H 2.728 2.026 2.889", "H 0.448 1.901 2.724", "H 1.931 -1.261 -3.738", "H -2.174 -3.258 -2.550", "H -0.376 -3.062 1.457", "H 1.037 -2.690 1.928", "H -1.257 0.604 2.439", "H -0.795 2.603 3.418"], "the products' complex": ["O 0.151 2.077 -2.634", "Ga 0.267 0.876 -1.197", "O 0.735 -0.594 -2.556", "O 0.678 1.690 2.652", "As 3.664 -1.691 0.083", "O 0.185 -2.810 0.881", "P -0.272 -1.267 1.157", "O -1.741 -1.257 0.766", "O 0.036 -0.920 2.592", "O 0.577 -0.420 0.183", "O -3.324 0.566 2.010", "O -2.809 2.429 0.127", "O -0.108 2.340 0.194", "O 0.078 -3.073 -1.920", "O 2.308 1.292 -0.932", "O -1.730 0.355 -1.297", "H -1.076 2.541 0.245", "H 0.453 -1.531 -2.323", "H 0.444 0.723 2.714", "H 0.148 2.128 3.335", "H 4.979 -2.454 0.186", "H 2.909 -2.853 -0.543", "H -0.830 -3.294 -2.176", "H -3.098 1.845 0.880", "H 0.090 2.986 -2.309", "H -2.927 0.769 2.870", "H -2.738 -0.133 1.617", "H -3.460 3.142 0.051", "H 0.403 -0.412 -3.449", "H 0.180 2.106 1.127", "H -2.283 1.124 -1.024", "H 3.229 -2.030 1.502", "H 0.080 -3.097 -0.938", "H 2.832 0.501 -0.672", "H 2.727 1.642 -1.735", "H 1.119 -2.971 1.104", "H -1.874 -0.325 -0.570"]}, "notes_on_the_results": {"doubts": ["For saddle 3: the surface is so flat that the vibrations don't confirm it as a saddle."]}, "run_times": ["search by a learned potential (OrbMol-v2) plus a model of solvation (37 atoms): 1,297 s on 32 vCPUs (AMD EPYC).", "convergence of saddles, with the descents to their ends, by B3LYP-D4 in C-PCM water, in PySCF, 14 runs (37 atoms): 302 to 2,017 s each on 16 vCPUs (AMD EPYC, Intel Xeon).", "relaxation of the lowest candidates by B3LYP-D4 in C-PCM water, in PySCF, 9 runs (37 atoms): 384 to 1,875 s each on 16 vCPUs (AMD EPYC, Intel Xeon).", "search by a learned potential (OrbMol-v2) plus a model of solvation, 7 runs (11 to 37 atoms): 94 to 4,187 s each on 16 vCPUs (AMD EPYC).", "vibrations by B3LYP-D4 in C-PCM water, in PySCF, 24 runs (37 atoms): 899 to 1,956 s each on 32 vCPUs (AMD EPYC, Intel Xeon).", "def2-TZVPD single points in PySCF, in four functionals in SMD water, and in ωB97M-V also in C-PCM and a vacuum, 15 runs (37 atoms): 748 to 1,427 s each on 16 vCPUs (AMD EPYC, Intel Xeon).", "relaxation of the lowest candidates by B3LYP-D4 in C-PCM water, in PySCF, 3 runs (4 to 11 atoms): 17 to 180 s each on 4 vCPUs (AMD EPYC).", "vibrations by B3LYP-D4 in C-PCM water, in PySCF, 3 runs (4 to 11 atoms): 12 to 272 s each on 4 vCPUs (AMD EPYC).", "relaxation of the lowest candidates by B3LYP-D4 in C-PCM water, in PySCF, 3 runs (15 to 26 atoms): 303 to 778 s each on 8 vCPUs (AMD EPYC).", "vibrations by B3LYP-D4 in C-PCM water, in PySCF, 3 runs (15 to 26 atoms): 239 to 778 s each on 16 vCPUs (AMD EPYC, Intel Xeon).", "def2-TZVPD single points in PySCF, in four functionals in SMD water, and in ωB97M-V also in C-PCM and a vacuum, 6 runs (4 to 26 atoms): 29 to 909 s each on 4 vCPUs (AMD EPYC).", "search by a learned potential (OrbMol-v2) plus a model of solvation, 2 runs (4 to 8 atoms): 15 to 161 s each on 4 vCPUs (AMD EPYC)."]}